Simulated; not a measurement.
{"formula": "PbZrO3", "space_group": "Pbam", "property": "a dopant's or impurity's charge states, levels and formation energy", "of": {"defect": "Hf on Pb's site", "site": ["Pb", "4g", 0.2027, 0.1301, 0]}, "series": ["Guests on Pb's site in PbZrO3 (Pbam)", "Hf on Pb's site in different crystals"], "results": {"r²SCAN": {"method": {"name": "r²SCAN supercell at one k-point, searched from several starting structures in PBEsol, corrected for its size, and set against HSE06's band edges, with the energies of the states that are stable or nearly so from a larger supercell of 160 atoms", "program": "VASP 6.6.1 for the supercells and the alignment of the band edges, and our DFT code for the host's permittivities, gap in HSE06 and competing phases, with our own scripts for the search, the relaxations and the size correction", "known_error": "As it's run here, against 33 measured levels of 4d and 5d metals on a site (21 in Si or Ge), this method was 0.18 eV off on average, or 14% of the gap (35% at worst), and mostly too high, where guessing mid-gap is 26% off. Any that it didn't find in the gap (5) count as at its edge. That passed our mark. The tests of the method as it's run here weren't blind: the calculation, and our rules for which values count, were refined after results on those cases had been seen, though nothing was fitted to them. Formation energies were checked only for 8 interstitial 3d metals in Si, and were 0.43 eV (16%) from measured ones on average, and mostly too low.", "formation_energies": "They are VASP's, all raised by 0.19 eV, which is our DFT code's difference from it on single points at a charge of +2, each with its own elements. That is because VASP's PAW files here are lighter."}, "values": {"host_band_gap_in_HSE06_eV": 3.85, "stable_charges": [2, 0, -1], "further_charges_may_be_stable": true, "transition_levels": [{"charges": "+2/0", "above_valence_band_eV": 3.25, "below_conduction_band_eV": 0.6}, {"charges": "0/-1", "above_valence_band_eV": 3.42, "below_conduction_band_eV": 0.43}], "formation_energy_with_fermi_level_at_valence_band_top_eV": {"+2": -2.48, "+1": 1.05, "0": 4.02, "-1": 7.45}, "formation_energy_with_fermi_level_in_mid_gap_eV": 1.37, "growth_for_these_energies": {"favours_the_defect": "most", "chemical_potentials_from_elements_at_0_K_eV": {"Hf": -6.42, "Pb": 0.0}, "in_equilibrium_with": ["the phases into which the crystal would decompose, in its place", "elemental Pb", "solid PbO from the Materials Project", "solid HfO₂ from the Materials Project"]}, "unpaired_electrons": {"+2": 0, "0": 0, "-1": 1}, "capture_of_a_carrier": {"charge_before": 0, "captures": "hole", "zero_phonon_line_eV": 2.97, "relaxation_energy_eV": 0.69, "mean_phonon_energy_meV": 45, "huang_rhys_factor": null, "classical_barrier_to_nonradiative_capture_eV": 1.9, "emission_peak_if_radiative_eV": 2.28, "emission_width_at_300_K_eV": 0.49}}, "bader_charges": {"method": "Bader's partition of r²SCAN's density in our DFT code, on VASP's structures and spins, in units of e. They are usually much smaller than formal charges.", "by_the_cell's_charge": {"+2": {"guest": 2.7, "atom_that_it_replaces": 1.37, "nearest_neighbours": [{"element": "O", "count": 6, "mean_charge": -1.37, "in_the_perfect_crystal": -1.35}]}, "0": {"guest": 2.67, "atom_that_it_replaces": 1.37, "nearest_neighbours": [{"element": "O", "count": 6, "mean_charge": -1.38, "in_the_perfect_crystal": -1.35}]}, "−1": {"guest": 2.67, "atom_that_it_replaces": 1.37, "nearest_neighbours": [{"element": "O", "count": 7, "mean_charge": -1.37, "in_the_perfect_crystal": -1.35}]}}}, "second_code": {"method": "Our DFT code repeated the stable states in r²SCAN as single points on VASP's structures and spins, with its own PAW files and its own energies of the elements. It then searched each for a lower electronic state, with the spin free and the atoms held. The structures, the band edges, any change in a larger supercell and any hydrogen-like estimate are taken from the first calculation, so those aren't checked.", "levels_above_valence_band": {"(+2/0)": {"VASP_eV": 3.25, "dft_eV": 3.27, "difference_as_percent_of_the_gap": 0.4}, "(0/−1)": {"VASP_eV": 3.42, "dft_eV": 3.36}}, "formation_energy_from_the_elements_in_mid_gap": {"VASP_eV": -5.24, "dft_eV": -5.05, "difference_as_percent": 3.7}, "search_by_charge": {"+2": "It found no state more than 0.05 eV lower.", "0": "It found no state more than 0.05 eV lower.", "−1": "It found no state more than 0.05 eV lower."}}}, "HSE06": {"method": {"name": "HSE06 supercell at one k-point, with the atoms relaxed from where r²SCAN left them after a search in PBEsol, and also from where the other hybrid did, and corrected for its size, with r²SCAN's changes of energy in a larger supercell of 160 atoms", "program": "Our DFT code, after the semilocal runs in VASP 6.6.1, with our own scripts for the search, the relaxations and the size correction", "known_error": "As it's run here, against 33 measured levels of 4d and 5d metals on a site (21 in Si or Ge), this method was 0.12 eV off on average, or 10% of the gap (32% at worst), and mostly too high, where guessing mid-gap is 26% off. Any that it didn't find in the gap (6) count as at its edge. That passed our mark. The tests of the method as it's run here weren't blind: the calculation, and our rules for which values count, were refined after results on those cases had been seen, though nothing was fitted to them."}, "values": {"host_band_gap_eV": 3.93, "stable_charges": [2, 0, -1], "further_charges_may_be_stable": true, "transition_levels": [{"charges": "+2/0", "above_valence_band_eV": 3.29, "below_conduction_band_eV": 0.64}, {"charges": "0/-1", "above_valence_band_eV": 3.34, "below_conduction_band_eV": 0.58}]}}, "DD-RSH-CAM": {"method": {"name": "DD-RSH-CAM supercell at one k-point, with the atoms relaxed from where r²SCAN left them after a search in PBEsol, and also from where the other hybrid did, and corrected for its size, with r²SCAN's changes of energy in a larger supercell of 160 atoms", "program": "Our DFT code, after the semilocal runs in VASP 6.6.1, with our own scripts for the search, the relaxations and the size correction", "known_error": "As it's run here, against 31 measured levels of 4d and 5d metals on a site (21 in Si or Ge), this method was 0.17 eV off on average, or 13% of the gap (32% at worst), and mostly too high, where guessing mid-gap is 25% off. Any that it didn't find in the gap (6) count as at its edge. That passed our mark. It gave no value for 2 more. The tests of the method as it's run here weren't blind: the calculation, and our rules for which values count, were refined after results on those cases had been seen, though nothing was fitted to them."}, "values": {"host_band_gap_eV": 4.42, "stable_charges": [2, -1], "further_charges_may_be_stable": true, "transition_levels": [{"charges": "+2/-1", "above_valence_band_eV": 3.59, "below_conduction_band_eV": 0.83}]}}}, "formation_energy_from_the_elements_in_mid_gap": {"about": "The guest comes from its element at 0 K, and any atom that it replaces returns to its own, so no compound limits their chemical potentials. The Fermi level is in the middle of HSE06's gap, and each method has its own lowest charge there. The elements have r²SCAN's structures and magnetic orders in each method, but for weak moments and moves worth under 0.05 eV, and any change that r²SCAN found in a larger supercell is added in each. Unless it's noted otherwise, the r²SCAN and rev-vdW-DF2 values are VASP's, shifted by our DFT code's difference from it on single points in r²SCAN. The HSE06 value comes from the same code and supercells as its levels, with no dispersion forces. The rev-vdW-DF2 value comes from single points in VASP on r²SCAN's structures and spins, at each charge within 0.5 eV of the lowest in r²SCAN. HSE06's and rev-vdW-DF2's formation energies haven't been checked against measurements. HSE06's value rests on elemental Hf, and a hybrid is poorly suited to a metal with partly filled d bands.", "r²SCAN": {"program": "VASP, shifted towards our DFT code", "charge": 2, "energy_eV": -5.05}, "HSE06": {"program": "our DFT code", "charge": 2, "energy_eV": -5.11, "by_charge_with_fermi_level_at_valence_band_top_eV": {"+2": -9.04, "0": -2.46, "−1": 0.88}}, "rev-vdW-DF2": {"program": "VASP, shifted towards our DFT code", "charge": 2, "energy_eV": -4.65}, "agreement": {"on_the_sign": "they agree", "spread_eV": 0.46, "spread_as_percent_of_the_mean_size": 9}}, "explaining_quantities": {"about": "These are for the first supercell, and the charges that came out stable, except those whose energy is only an estimate. Each functional relaxes from the last one's structure, and stops once it's predicted to gain under 8 meV more (16 in r²SCAN, after its first step), so distances may be a few hundredths of an Å off its own minimum, or still the last one's. One k-point can split bonds that should be equal, by as much as 6% for a soft centre in a narrow gap, and so a splitting of that size doesn't show a real distortion. A guest's move off its site may be false too. Orbitals are Kohn–Sham ones at the supercell's one k-point, which misses the band edges, and count from that functional's own valence-band top with no correction for the cell's charge, so they aren't transition levels. The nearest atoms needn't all be bonded.", "host_band_edges_on_r²SCAN's_structure_with_the_mean_potentials_aligned": {"r²SCAN": {"valence_band_top_eV": 0.0, "conduction_band_bottom_eV": 3.27}, "HSE06": {"valence_band_top_eV": -0.44, "conduction_band_bottom_eV": 3.41}}, "host_static_permittivity_in_r²SCAN_principal_values": [45.6, 101.4, 156.6], "r²SCAN": {"moments_and_shares": "within VASP's atomic spheres", "nearest_atoms_of_the_replaced_atom_Å": {"O": [2.42, 2.45, 2.45, 2.68]}, "by_charge": {"+2": {"nearest_atoms_Å": {"O": [2.08, 2.12, 2.12, 2.15, 2.16, 2.17]}, "guest_off_its_site_Å": 0.51, "largest_move_of_a_host_atom_Å": 1.0, "the_cell's_moment_μB": 0, "highest_filled_orbital": {"eV": -0.17, "percent_on_the_guest": 0}, "lowest_empty_orbital": {"eV": 3.7, "percent_on_the_guest": 3}}, "0": {"nearest_atoms_Å": {"O": [2.02, 2.1, 2.12, 2.12, 2.15, 2.18]}, "guest_off_its_site_Å": 0.54, "largest_move_of_a_host_atom_Å": 1.27, "the_cell's_moment_μB": 0, "highest_filled_orbital": {"eV": 2.12, "percent_on_the_guest": 2}, "lowest_empty_orbital": {"eV": 3.67, "percent_on_the_guest": 3}}, "-1": {"nearest_atoms_Å": {"O": [1.99, 2.14, 2.14, 2.24, 2.24, 2.28, 2.33]}, "guest_off_its_site_Å": 0.5, "largest_move_of_a_host_atom_Å": 1.36, "the_cell's_moment_μB": 1, "moment_on_the_guest_μB": 0.02, "highest_filled_orbital": {"eV": 2.61, "percent_on_the_guest": 2}, "lowest_empty_orbital": {"eV": 3.26, "percent_on_the_guest": 3}}}}, "HSE06": {"moments_and_shares": "Hirshfeld's and Voronoi's, in our DFT code", "nearest_atoms_of_the_replaced_atom_Å": {"O": [2.38, 2.43, 2.43, 2.74]}, "by_charge": {"+2": {"nearest_atoms_Å": {"O": [2.09, 2.14, 2.14, 2.15, 2.17, 2.2]}, "guest_off_its_site_Å": 0.49, "largest_move_of_a_host_atom_Å": 0.98, "the_cell's_moment_μB": 0, "highest_filled_orbital": {"eV": -0.24, "percent_on_the_guest": 0}, "lowest_empty_orbital": {"eV": 4.38, "percent_on_the_guest": 2}}, "0": {"nearest_atoms_Å": {"O": [2.02, 2.12, 2.12, 2.14, 2.16, 2.19]}, "guest_off_its_site_Å": 0.51, "largest_move_of_a_host_atom_Å": 1.28, "the_cell's_moment_μB": 0, "highest_filled_orbital": {"eV": 2.35, "percent_on_the_guest": 1}, "lowest_empty_orbital": {"eV": 4.35, "percent_on_the_guest": 1}}, "-1": {"nearest_atoms_Å": {"O": [2.01, 2.14, 2.14, 2.26, 2.28, 2.28, 2.32]}, "guest_off_its_site_Å": 0.48, "largest_move_of_a_host_atom_Å": 1.37, "the_cell's_moment_μB": 1, "moment_on_the_guest_μB": 0.02, "highest_filled_orbital": {"eV": 2.91, "percent_on_the_guest": 1}, "lowest_empty_orbital": {"eV": 3.92, "percent_on_the_guest": 2}}}}, "DD-RSH-CAM": {"moments_and_shares": "Hirshfeld's and Voronoi's, in our DFT code", "nearest_atoms_of_the_replaced_atom_Å": {"O": [2.35, 2.39, 2.4]}, "by_charge": {"+2": {"nearest_atoms_Å": {"O": [2.06, 2.14, 2.14, 2.14, 2.15, 2.28]}, "guest_off_its_site_Å": 0.49, "largest_move_of_a_host_atom_Å": 1.0, "the_cell's_moment_μB": 0, "highest_filled_orbital": {"eV": -0.31, "percent_on_the_guest": 0}, "lowest_empty_orbital": {"eV": 4.92, "percent_on_the_guest": 1}}, "-1": {"nearest_atoms_Å": {"O": [2.0, 2.14, 2.14, 2.23, 2.28, 2.3, 2.31]}, "guest_off_its_site_Å": 0.4, "largest_move_of_a_host_atom_Å": 1.5, "the_cell's_moment_μB": 1, "moment_on_the_guest_μB": 0.01, "highest_filled_orbital": {"eV": 3.07, "percent_on_the_guest": 1}, "lowest_empty_orbital": {"eV": 4.5, "percent_on_the_guest": 2}}}}}, "structure": {"host": {"relaxed_in": "r²SCAN", "relaxed_by": "our DFT code", "cell": {"a": 5.916, "b": 11.826, "c": 8.22}, "sites": [["Pb", "4g", 0.2027, 0.1301, 0], ["Pb", "4h", 0.1936, 0.1242, 0.5], ["Zr", "8i", 0.2397, 0.3762, 0.2504], ["O", "4e", 0, 0, 0.2963], ["O", "4f", 0, 0.5, 0.2687], ["O", "4g", 0.1987, 0.9032, 0], ["O", "4h", 0.2235, 0.8446, 0.5], ["O", "8i", 0.0328, 0.2382, 0.2205]], "starting_structure": "a measured one from the Crystallography Open Database"}, "defect_in_r²SCAN": {"supercell_vectors_Å": [[-5.916, 0.0, 8.22], [5.916, 0.0, 8.22], [0.0, 11.826, 0.0]], "the_16_nearest_atoms_from_the_guest_by_charge_Å": {"+2": [["O", -0.94, 1.46, -1.15], ["O", 1.64, 0.92, -0.98], ["O", -0.43, 1.06, 1.79], ["O", -2.08, -0.41, 0.36], ["O", -0.61, -1.11, -1.75], ["O", 0.34, -2.1, 0.44], ["Zr", -2.55, -0.02, -1.73], ["Zr", 0.49, 2.97, -1.63], ["Zr", 0.62, -2.95, -1.63], ["O", 2.31, -1.78, -1.81], ["Zr", -2.41, -0.05, 2.44], ["O", -0.95, -1.51, 2.94], ["O", 0.92, 3.33, 0.41], ["O", 2.35, 1.69, 2.35], ["O", 2.08, -1.49, 2.74], ["Pb", -2.22, -3.01, 0.43]], "0": [["O", 1.56, 0.84, 0.97], ["O", 0.54, -2.0, -0.35], ["O", -2.07, -0.31, -0.3], ["O", -0.39, 1.2, -1.71], ["O", -0.88, 1.54, 1.21], ["O", -0.61, -1.07, 1.8], ["Zr", -2.46, 0.08, 1.81], ["O", -0.83, -1.4, -2.8], ["Zr", -2.33, 0.06, -2.38], ["Zr", 0.71, -2.84, 1.71], ["Zr", 0.67, 2.92, 1.65], ["O", 2.33, -1.57, 2.05], ["O", 1.11, 3.42, -0.31], ["O", 2.24, -1.45, -2.61], ["Zr", 0.69, -2.82, -2.38], ["O", 2.43, 1.77, -2.34]], "-1": [["O", 0.51, -1.93, 0.0], ["O", -0.97, 0.72, 1.76], ["O", -0.98, 0.72, -1.76], ["O", 1.62, 0.57, 1.45], ["O", 1.61, 0.57, -1.46], ["O", -2.14, -0.8, 0.0], ["O", 0.3, 2.31, 0.0], ["Zr", 0.17, 2.47, 2.08], ["Zr", 0.18, 2.47, -2.08], ["O", -1.14, -2.04, 2.46], ["O", -1.13, -2.04, -2.47], ["Zr", -2.71, -0.56, -2.05], ["Zr", -2.71, -0.56, 2.04], ["Pb", 2.82, 2.38, 0.01], ["O", 3.63, -1.1, 0.0], ["Zr", 3.17, -0.62, 2.02]]}}}, "notes": {"on all the methods": ["The perfect crystal gains by a distortion that a defect or a carrier set off in another calculation, so it is probably unstable at 0 K. These numbers count from the undistorted form, and a state whose cell has taken up that distortion comes out too low.", "Charges from +2 to −1 were calculated, in a supercell of 80 atoms whose images lie 10.1 Å apart. There, at one mean-value k-point, away from Γ, VASP relaxed 107 defect structures with PBEsol, and then, with r²SCAN, the best at each charge that the defect held. A relaxation stops, often at its first step in the second functional, once it is predicted to gain under 4 meV more in the first or 8 meV in the second (16 after its first step), and that gain is counted. One that runs out of steps may have up to 50 meV left. The size correction (after Kumagai and Oba) uses a static permittivity of 46 to 157 by axis. Of the structures in PBEsol, 48 began from random distortions on the reported site, at charges of +2, +1, 0 and −1, and one of these came to no usable end. Where PBEsol left other forms near the best there, the lowest few were relaxed in r²SCAN too. Last, three in PBEsol began from the best structure of a nearby charge. That stage, with its finds carried to nearby charges, lowered the first supercell's own state by 0.25 eV at +2, 0.21 eV at +1 and 0.07 eV at 0. Each of two sites of Pb had its own search through the charges. The numbers here are for the site Pb1, on which the defect costs least in r²SCAN, to within 0.05 eV, at a charge of 0.", "The levels on the other site are only for information, and are from r²SCAN's energies in the first supercell, counted from HSE06's valence-band top. On Pb2 it costs 0.07 eV less in mid-gap, and has (+2/−1) at 3.51 eV.", "Only the nearest neighbours are listed, so longer bonds may be left out.", "An element's sites are numbered in the order in which the structure lists them.", "Every value leaves out spin–orbit coupling, which in r²SCAN narrows the host's gap by 0.29 eV (9%). It is strong in the 5d shell of Hf, so any level or spin that involves that shell is less sure.", "The host was relaxed with its symmetry kept. On a coarser k-mesh that both codes took, VASP's gap with the supercell's PAW files differs from our DFT code's in HSE06 by +0.016 eV (+0.4%), and in DD-RSH-CAM by +0.048 eV (+1.1%). The conduction-band bottom is set by our DFT code's gap, so depths below it from VASP's cells would change by as much against VASP's own.", "DD-RSH-CAM's share of exact exchange comes from the electronic permittivity in r²SCAN, and wasn't made self-consistent. Fitted to the screening in the random-phase approximation on r²SCAN's bands, its inverse range is 1.36 Å⁻¹.", "The search can still miss a lower structure. In 91 settled defects of a random sample, twelve further random starting structures at each charge that they held lowered the least energy at some Fermi level by over 0.1 eV in 11, in r²SCAN's first supercell. The median of those falls was 0.4 eV (17% of the gap), and the largest 1.9 eV. Counting unstable charges too, 27 of 424 states fell by over 0.1 eV. This record's values include no such further random structures.", "At a charge of +2, +1 and 0, the stage with random starts replaced the search's earlier state, for a gain of under 0.5 eV. That earlier state didn't go on to any larger supercell or hybrid, where it could be the lower. ", "To scale any error here, 0.1 eV is 2.6% of this crystal's gap in HSE06. The tests and other runs of ours that the methods' notes cite mostly used earlier builds of the programs."], "on r²SCAN": ["Aligned by the mean electrostatic potential, HSE06's valence-band top lies 0.45 eV below r²SCAN's, and its conduction-band bottom 0.14 eV above r²SCAN's, whose gap is 3.27 eV with the supercell's settings. Unless it is said below, a deep level stays put while those edges move, so its depth changes by that edge's shift.", "With r²SCAN, VASP also relaxed the states that are stable or nearly so in a larger supercell, of 160 atoms whose images lie 14.4 Å apart, and corrected them likewise. That changed their energies by −0.10 eV at +2, −0.06 eV at +1, +0.19 eV at +1 with the electron trapped, +0.18 eV at +1 with the electron trapped in another way, −0.07 eV at 0 and −0.07 eV at −1. The results include those changes, while the structures and the relaxation that follows a capture are the first cell's. Any other charge takes the change of the nearest one that was repeated without a trapped carrier. Counting from the valence-band top, the first cell alone gave (+2/0) at 3.24 eV; (0/−1) at 3.43 eV.", "The level (+2/0) takes more than one electron at once (negative U), and there the charge +1 lies 0.28 eV higher.", "At a charge of +2, it has 6 O at 2.08 to 2.17 Å, where Pb had 4 O at 2.41 to 2.68 Å, and lies 0.5 Å off the site, and one O atom has moved 1.0 Å towards the defect's site. At a charge of 0, it has 6 O at 2.02 to 2.18 Å, where Pb had 4 O at 2.41 to 2.68 Å, and lies 0.5 Å off the site, and one O atom has moved 1.3 Å towards the defect's site. At a charge of −1, with one unpaired electron and 58% of the atoms' spin on one Pb and two Zr, it has 7 O at 1.99 to 2.33 Å, where Pb had 4 O at 2.41 to 2.68 Å, and lies 0.5 Å off the site, and one O atom has moved 1.4 Å towards the defect's site.", "These energies put the crystal 34 meV per atom above its competing phases of other formulas, so it is taken as level with them, which narrows the chemical potentials' range or fixes them.", "At a charge of 0 the defect can capture a hole from the valence-band top, which frees 2.97 eV. The atoms then move, by 6.5 amu^½ Å in mass-weighted distance, and give 0.69 eV to phonons, so the emission peaks at 2.28 eV. Of that relaxation, 0.22 eV is the correction for the cell's size, mostly for the ions' polarisation beyond it. The motion and its forces are only those within the cell. By the forces that set off that motion, the phonons' mean energy is 45 meV. That makes the band 0.42 eV wide at half its height in the cold, and 0.49 eV at 300 K. The two states' parabolas cross 1.9 eV up, which is the classical barrier to capture without light. Any error in HSE06's gap passes into these energies. This capture is at the level (+1/0), 2.97 eV above the valence-band top and 0.89 eV below the conduction-band bottom. That isn't among the levels above, since the state at a charge of +1 misses being stable by 0.28 eV where it comes nearest. In that state, with one unpaired electron and 58% of the atoms' spin on two Pb and two Zr, it has 6 O at 2.05 to 2.18 Å, where Pb had 4 O at 2.41 to 2.68 Å, and lies 0.5 Å off the site, and one O atom has moved 1.2 Å towards the defect's site. Stiff modes rule the phonons' mean energy, and far softer ones the atoms' motion, so that Huang–Rhys factor can't be trusted. This isn't the light of a transition within Hf's own d or f shells, which wasn't calculated. The hole is taken from its band's edge, though by this method it first traps itself in this crystal, by perhaps 0.29 eV, which would lower the zero-phonon line by as much. In our tests of an earlier version of this method in GaN, emission peaks were 0.15 to 0.9 eV too low, or 4 to 26% of its gap.", "Where Hf has a partly filled d or f shell, its levels are less sure, since r²SCAN misplaces such a shell. The search stops at a charge of −1, though the defect may have room for more electrons. So a level may be missing, and the formation energy too high where the Fermi level is high. Runs beyond it were made, but some didn't settle or moved atoms too far out for this cell.", "O₂ is taken as no richer than at 1000 K and 1 bar, and all else is at 0 K. With the Fermi level less than 1.24 eV above the valence-band top its energy is below zero, so it would form until it had pushed the Fermi level back.", "In such a compound of Pb, HSE06's gap may be too wide as well as too narrow, and the levels' depths err with it. The edges' error also passes into the formation energies of charged states, and of those with a shallow or localised carrier.", "The chemical potentials rest on energies at 0 K in r²SCAN, by our DFT code, of the elements, the host and any competing phases, each relaxed within its symmetry and searched for lower magnetic states in small cells. Those phases were picked from lists of known and predicted crystals by earlier calculations and learned potentials' estimates, so one may have been missed. Unmeasured cells that seem to be only the host with a little of the guest weren't counted."], "on HSE06": ["Our DFT code then relaxed the perfect cell and six of the defect's structures in HSE06, on the same lattice. The perfect cell's atoms moved by up to 0.05 Å, which gained 0.08 eV, and the defect's structures were given the same moves beforehand. The valence-band top and the gap of 3.92 eV are HSE06's by our DFT code for the crystal's own cell, whose atoms were relaxed likewise, but on a k-mesh and with its symmetry kept. That widened the gap by 0.07 eV.", "At each structure's end our DFT code searched for a lower electronic state, with the net spin free. The atoms were held in that search, so it can miss a state that is lower only once they have moved. For the states that count it found none more than 0.03 eV lower.", "At a charge of −1 the defect was also relaxed from the structure and spin that it has in DD-RSH-CAM, which gave no clearly lower state that it holds tightly.", "With r²SCAN, VASP also relaxed the states that are stable or nearly so in a larger supercell, of 160 atoms whose images lie 14.4 Å apart, and corrected them likewise. That changed their energies by −0.10 eV at +2, −0.06 eV at +1, −0.07 eV at 0 and −0.07 eV at −1. HSE06 wasn't run in that cell, and its energies at those charges are given the same changes. Any other charge takes the change of the nearest one that was repeated without a trapped carrier. Where its own electron is spread and not trapped, that state takes the change of the one without it.", "As the Fermi level rises through the gap, the defect's charge goes from +2 to 0, then −1. (+2/0) lies 3.29 eV above the valence-band top and 0.64 eV below the conduction-band bottom. It takes more than one electron at once (negative U), and there the charge +1 lies 0.32 eV higher. (0/−1) lies 3.34 eV above the valence-band top and 0.58 eV below the conduction-band bottom.", "Counting from the valence-band top, the study from r²SCAN's energies, in HSE06's gap of 3.85 eV on r²SCAN's structure, has (+2/0) at 3.25 eV; (0/−1) at 3.42 eV.", "At a charge of +2, it has 6 O at 2.09 to 2.20 Å, where Pb had 4 O at 2.37 to 2.74 Å, and lies 0.5 Å off the site, and one O atom has moved 1.0 Å towards the defect's site. At a charge of 0, it has 6 O at 2.02 to 2.19 Å, where Pb had 4 O at 2.37 to 2.74 Å, and lies 0.5 Å off the site, and one O atom has moved 1.3 Å towards the defect's site. At a charge of −1, with one unpaired electron and 34% of the atoms' spin on one Pb, it has 7 O at 2.01 to 2.32 Å, where Pb had 4 O at 2.37 to 2.74 Å, and lies 0.5 Å off the site, and one O atom has moved 1.4 Å towards the defect's site.", "The defect's own relaxation in HSE06 gained 0.05 eV at +2, 0.06 eV at +1, 0.07 eV at 0 and 0.07 eV at −1.", "The following capture's numbers are only for information, and aren't settled, since one of its two states isn't counted as stable. At a charge of 0 the defect can capture a hole from the valence-band top, which frees 2.97 eV. The atoms then move, by 6.6 amu^½ Å in mass-weighted distance, and give 0.74 eV to phonons, so the emission peaks at 2.23 eV. Of that relaxation, 0.22 eV is the correction for the cell's size, mostly for the ions' polarisation beyond it. The motion and its forces are only those within the cell. By the forces that set off that motion, the phonons' mean energy is 47 meV, and so the Huang–Rhys factor is 16. That makes the band 0.44 eV wide at half its height in the cold, and 0.52 eV at 300 K. The two states' parabolas cross 1.7 eV up, which is the classical barrier to capture without light. Any error in HSE06's gap passes into these energies. This capture is at the level (+1/0), 2.97 eV above the valence-band top and 0.95 eV below the conduction-band bottom. That isn't among the levels above, since the state at a charge of +1 misses being stable by 0.32 eV where it comes nearest. In that state, with one unpaired electron and 42% of the atoms' spin on two Pb, it has 6 O at 2.06 to 2.18 Å, where Pb had 4 O at 2.37 to 2.74 Å, and lies 0.5 Å off the site, and one O atom has moved 1.2 Å towards the defect's site.", "Where Hf has a partly filled d or f shell, its levels are less sure, since its starting structures and spins come from semilocal functionals, and a hybrid too can misplace such a shell. The search stops at a charge of −1, though the defect may have room for more electrons. So a level may be missing where the Fermi level is high. Runs beyond it were made, but some didn't settle or moved atoms too far out for this cell.", "In such a compound of Pb, HSE06's gap may be too wide as well as too narrow, and the levels' depths err with it."], "on DD-RSH-CAM": ["Our DFT code then relaxed the perfect cell and six of the defect's structures in DD-RSH-CAM, on the same lattice. The perfect cell's atoms moved by up to 0.17 Å, which gained 0.35 eV, and the defect's structures were given the same moves beforehand. The valence-band top and the gap of 4.42 eV are DD-RSH-CAM's by our DFT code for the crystal's own cell, whose atoms were relaxed likewise, but on a k-mesh and with its symmetry kept. That widened the gap by 0.08 eV. DD-RSH-CAM's share of exact exchange falls from 100% at short range to 18% at long range, which is the inverse of the crystal's electronic permittivity, and is half way between at 0.4 Å. Where a band edge is made of d levels whose shell isn't full, DD-RSH-CAM's gap can be far too wide: by 1 to 3 eV in the monoxides from MnO to NiO (Liu et al., 2020, J. Phys.: Condens. Matter 32, 015502). In our tests it is 0.7 eV too wide in TiO₂, whose shell is empty, and in LiCoO₂, whose cobalt has no moment, it is 6.5 eV where HSE06 gives 4.2.", "At each structure's end our DFT code searched for a lower electronic state, with the net spin free. The atoms were held in that search, so it can miss a state that is lower only once they have moved. For the states that count it found none more than 0.03 eV lower.", "At a charge of −1 the defect was also relaxed from the structure and spin that it has in HSE06, which gave no clearly lower state that it holds tightly.", "With r²SCAN, VASP also relaxed the states that are stable or nearly so in a larger supercell, of 160 atoms whose images lie 14.4 Å apart, and corrected them likewise. That changed their energies by −0.10 eV at +2, −0.06 eV at +1, −0.07 eV at 0 and −0.07 eV at −1. DD-RSH-CAM wasn't run in that cell, and its energies at those charges are given the same changes. Any other charge takes the change of the nearest one that was repeated without a trapped carrier. Where its own electron is spread and not trapped, that state takes the change of the one without it.", "As the Fermi level rises through the gap, the defect's charge goes from +2 to −1. (+2/−1) lies 3.59 eV above the valence-band top and 0.83 eV below the conduction-band bottom. It takes more than one electron at once (negative U), and there the charge +1 lies 0.37 eV higher and 0 lies 0.03 eV higher.", "Counting from the valence-band top, the study from r²SCAN's energies, in HSE06's gap of 3.9 eV, has (+2/0) at 3.25 eV; (0/−1) at 3.42 eV. That puts (+2/0) 0.60 eV and (0/−1) 0.43 eV below HSE06's conduction-band bottom.", "At a charge of +2, it has 6 O at 2.06 to 2.28 Å, where Pb had 3 O at 2.34 to 2.39 Å, and lies 0.5 Å off the site, and one O atom has moved 1.0 Å towards the defect's site. At a charge of −1, with one unpaired electron and 33% of the atoms' spin on one Pb, it has 7 O at 2.00 to 2.31 Å, where Pb had 3 O at 2.34 to 2.39 Å, and lies 0.4 Å off the site, and one O atom has moved 1.5 Å towards the defect's site.", "At a charge of 0 it can rearrange, but the best such structure that was found misses being stable by 0.03 eV where it comes nearest: it has 6 O at 1.99 to 2.18 Å, where Pb had 3 O at 2.34 to 2.39 Å, and lies 0.5 Å off the site, and one O atom has moved 1.4 Å towards the defect's site.", "The defect's own relaxation in DD-RSH-CAM gained 0.29 eV at +2, 0.35 eV at +1, 0.48 eV at 0 and 0.73 eV at −1.", "The following capture's numbers are only for information, and aren't settled, since one of its two states isn't counted as stable. At a charge of −1 the defect can capture a hole from the valence-band top, which frees 3.56 eV. The atoms then move, by 25.6 amu^½ Å in mass-weighted distance, and give 0.38 eV to phonons, so the emission peaks at 3.18 eV. Of that relaxation, 0.22 eV is the correction for the cell's size, mostly for the ions' polarisation beyond it. The motion and its forces are only those within the cell. By the forces that set off that motion, the phonons' mean energy is 82 meV, and so the Huang–Rhys factor is 4.7. That makes the band 0.42 eV wide at half its height in the cold, and 0.44 eV at 300 K. The two states' parabolas cross 6.6 eV up, which is the classical barrier to capture without light. Any error in DD-RSH-CAM's gap passes into these energies. This capture is at the level (0/−1), 3.56 eV above the valence-band top and 0.86 eV below the conduction-band bottom. That isn't among the levels above, since the state at a charge of 0 misses being stable by 0.03 eV where it comes nearest. In that state, it has 6 O at 1.99 to 2.18 Å, where Pb had 3 O at 2.34 to 2.39 Å, and lies 0.5 Å off the site, and one O atom has moved 1.4 Å towards the defect's site.", "Where Hf has a partly filled d or f shell, its levels are less sure, since its starting structures and spins come from semilocal functionals, and a hybrid too can misplace such a shell. The search stops at a charge of −1, though the defect may have room for more electrons. So a level may be missing where the Fermi level is high. Runs beyond it were made, but some didn't settle or moved atoms too far out for this cell."]}, "run_times": ["HSE06 single point, with a search for lower states, in our DFT code (80 atoms): 17 s on one H100.", "HSE06 relaxation, with a search for lower states, in our DFT code (80 atoms): 17 s on one H200.", "HSE06 band edges of the host in our DFT code (40 atoms): 43 s on 16 vCPUs (AMD EPYC).", "HSE06 relaxation of the host's own cell in our DFT code (40 atoms): 519 s on 8 vCPUs (Intel Xeon).", "HSE06 band edges of the host in our DFT code (40 atoms): 272 s on 8 vCPUs (Intel Xeon).", "HSE06 relaxation, with a search for lower states, in our DFT code, 6 runs (80 atoms): 1,996 to 3,401 s each on 8 vCPUs (AMD EPYC, Intel Xeon).", "DD-RSH-CAM single point, with a search for lower states, in our DFT code, 2 runs (80 atoms): 790 to 791 s each on 8 vCPUs (AMD EPYC, Intel Xeon).", "DD-RSH-CAM relaxation, with a search for lower states, in our DFT code, 8 runs (80 atoms): 965 to 6,782 s each on 8 vCPUs (AMD EPYC, Intel Xeon).", "DD-RSH-CAM band edges of the host in our DFT code (40 atoms): 105 s on 16 vCPUs (AMD EPYC).", "DD-RSH-CAM relaxation of the host's own cell in our DFT code (40 atoms): 431 s on 8 vCPUs (AMD EPYC).", "DD-RSH-CAM band edges of the host in our DFT code (40 atoms): 444 s on 8 vCPUs (Intel Xeon).", "HSE06 single point, with a search for lower states, in our DFT code (80 atoms): 466 s on 8 vCPUs (AMD EPYC).", "HSE06 single point of a reference in our DFT code, 2 runs (1 to 2 atoms): 18 to 61 s each on 8 vCPUs (AMD EPYC).", "r²SCAN single point, with a search for lower states, in our DFT code, 4 runs (80 atoms): 74 to 308 s each on 8 vCPUs (AMD EPYC, Intel Xeon).", "r²SCAN single point of a reference in our DFT code, 2 runs (1 to 2 atoms): 4 to 7 s each on 8 vCPUs (AMD EPYC)."]}